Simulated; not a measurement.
{"formula": "FeCr2S4", "space_group": "C2/m", "property": "surface energy and work function", "of": {"face": "(2 0 -1)", "termination": "S, with Cr at 0.25 Å beneath it as cut"}, "method": {"name": "r²SCAN on a slab", "program": "dft", "known_error": "In our r²SCAN tests on four faces of Fe and Ni, work functions were 0.25 to 1.0 eV too low, and Fe's mean surface energy matched measurement; other magnets' are untested."}, "notes": ["The slab was started in the crystal's magnetic order, and no other was tried at the face.", "The surface stress is rough: in our test on one face of a metal, it went from 0.8 to 1.9 N/m with the mesh and the thickness.", "The moments are sizes, for each element's outermost atoms, however deep those lie. Each is within a sphere whose radius is about 0.4 of its atom's shortest bond, so a change in that bond at the face changes the value by that alone.", "The cut breaks 9.0 Cr–S (2.41 Å) bonds per nm², for the two new faces together.", "The slab is bare and stoichiometric. A learned potential (PET-OMat) chose its cut and starting positions, from which r²SCAN relaxed it. A reconstruction may have been missed, and no other thickness was tried.", "The remaining notes are on the crystal's structure and ground state.", "A real form can lie above another if it is made at high pressure or temperature. DFT can also misrank two forms, as r²SCAN puts rutile above anatase, and hcp Co above bcc.", "r²SCAN's large moments can open a gap in a chalcogenide or pnictide of Fe, Co or Ni that is really a metal, as FeSe is, though a real gap may also be over twice as wide.", "r²SCAN can choose the wrong magnetic order, or give one to a crystal that really has none."], "caution": "The crystal's structure or ground state is in some doubt; see the notes after the results.", "structure": {"cell": {"a": 12.849, "b": 3.458, "c": 6.03, "beta": 118.29}, "sites": [["Fe", "2a", 0, 0, 0], ["Cr", "4i", 0.2609, 0, 0.2715], ["S", "4i", 0.1299, 0, 0.4519], ["S", "4i", 0.366, 0, 0.0291]], "relaxed_in": "r²SCAN", "starting_structure": "a calculated one from the Materials Project", "slab": {"atoms": 14, "thickness_A": 10.7, "surface_cell": {"a": 3.46, "b": 6.63, "gamma": 74.9}}}, "values": {"surface_energy_J_per_m2": 0.55, "work_function_eV": 5.02, "tensile_surface_stress_averaged_over_directions_N_per_m": 0.6, "outer_atoms_move_out_from_slab_middle_A": {"S": 0.01}, "moment_within_spheres_of_topmost_atoms_μB": {"Cr": 2.68, "Fe": 3.38}, "their_moment_within_spheres_in_the_crystal_μB": {"Cr": 2.66, "Fe": 3.35}}, "ground_state": {"method": "r²SCAN", "program": "dft", "energy_above_hull_meV_per_atom": 30, "magnetic_order": "ferrimagnetic", "kind_of_order_is_decided_in_this_method": false}, "notes_on_the_results": {"notes": ["The remaining notes are on the crystal's structure and ground state.", "The crystal lies 30 meV per atom above another structure of this formula, a measured one (COD 9012149) in space group Fd-3m.", "The magnetic order is undecided, since the lowest states are too close to rank with confidence.", "The gap depends on the order: in r²SCAN and on the same k-points, another state, with opposed spins and no net moment, has a gap of 0.50 eV."]}, "run_times": {"this_property": ["The learned potential PET-OMat, first guess at the structure, which DFT may not use (7 atoms): 9 s on 4 vCPUs (AMD EPYC).", "The learned potential PET-OMat, screening and relaxations of candidate slabs, 3 runs (at most 96 atoms): from 41 s (1 face) to 3.1 min (16 faces) on 16 vCPUs (AMD EPYC), summing to 4.7 min.", "r²SCAN relaxation in a fixed cell, 5 runs (spin-polarised, cell with vacuum): from 34 s (14 atoms, 66 k-points, 7 steps) to 12 min (56 atoms, 24 k-points, 14 steps) on 16 vCPUs (AMD EPYC), summing to 18 min.", "r²SCAN single point, 10 runs (spin-polarised): from 26 s (14 atoms, 144 k-points, cell with vacuum) to 7.5 min (56 atoms, 48 k-points, cell with vacuum) on 16 vCPUs (AMD EPYC), summing to 20 min.", "r²SCAN single point with band energies, 3 runs (spin-polarised, cell with vacuum): from 74 s (28 atoms, 64 k-points, bands at 13 k-points) to 8.7 min (56 atoms, 48 k-points, bands at 17 k-points) on 16 vCPUs (AMD EPYC), summing to 13 min.", "Together these used 15 vCPU-hours.", "These runs were for 5 cuts of its faces together."]}}